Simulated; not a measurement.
{"material": "amorphous SiO₂/largely crystalline HfO₂ with an oxide layer of 75% Dy and 25% Na", "family": "dipole layers between amorphous silica and largely crystalline hafnia", "design": {"dopant": "Na", "codopant": "Dy", "share": 75}, "added_cations_1e14_per_cm2": {"Dy": 5.44, "Na": 1.81}, "method": "Learned potentials made this structure. NEP89 quenched the two films, and PET-MAD relaxed them, and then, with every mass set to 25 u, melted the middle of the stack at 5000 K, held it at 3200 K for 4.5 ps, cooled it to 1400 K in 9 ps and then to 100 K, and relaxed it. r²SCAN in our DFT code at 500 eV (PAW, Γ point, dipole correction) then relaxed it for up to 12 steps, towards 0.12 eV/Å. Atoms tagged 0 stayed where the potentials put them, and those tagged 2 moved as one body. The undoped stacks' and crystalline oxides' values were calculated beforehand in our DFT code, with the same PAW files. A threshold shift is the vacuum step of a blank, which is the same stack with a layer of HfO₂, less this stack's. The learned potential is poor for open 4f shells, so it melted Y in place of Dy, and only the DFT relaxation tells the two apart. There Dy is trivalent, with its 4f electrons held in the core, so their levels are left out of the gap.", "check_against_measurements": "This method missed its check: for six elements, differences between mean shifts were 0.32 V off, where 0.25 was allowed and predicting no change gives 0.44. That supports a large change's direction, and not its size. The other quantities are unchecked. Measured with Dy alone, in other stacks: about −0.25 V from a 1 nm cap, of which an unknown share reached the interface (Van Elshocht et al., Journal of Vacuum Science and Technology B 27, 209, 2009). No measured shift was compared for Na.", "limits": "There is no silicon channel, gate metal or fixed charge, and the layer was put at the interface by hand. The potentials have no explicit long-range electrostatics. PET-MAD's energies favour large dipoles more than r²SCAN's do, so it probably exaggerates differences between layers. The slab's free faces can set its gap. The melt's height is fixed by an assumed volume for each oxide, which the added thickness mostly repeats.", "note": "This is one small glass. Its step scatters from glass to glass by 0.6 to 1.2 V, depending on the layer, so only the mean of many is a prediction. A state's shares are as our DFT code divides it among the atoms, and another division would give other shares.", "caution": "Some of these results are doubtful; see the notes after them.", "zero_of_the_shifts": "The blank only adds HfO₂ to HfO₂, which should shift nothing, yet its vacuum step lies 0.26 ± 0.05 V from that of the stack with no layer, for an unknown cause. So the zero of these shifts is unsure by about that much, and those from the blank were mostly more negative than the measured ones.", "threshold_shift_of_all_cells_V": {"mean": -0.84, "standard_error": 0.089, "cells": 127, "mean_from_the_stack_with_no_layer": -0.579}, "r2SCAN": {"vacuum_step_hafnia_less_silica_eV": -0.365, "slab_gap_eV": 4.412, "highest_filled_state_shares": {"Si": 0.01, "O": 0.94, "Hf": 0.02, "Na": 0.0, "Dy": 0.03}, "lowest_empty_state_shares": {"Si": 0.15, "O": 0.62, "Hf": 0.02, "Na": 0.02, "Dy": 0.18}, "threshold_shift_V": -1.161, "largest_force_left_eV_per_angstrom": 0.191, "dopants": {"Dy": {"effective_coordination_number": 4.95, "oxygen_bond_angstrom": 2.247, "share_of_its_oxygens_on_Si": 0.74, "share_of_its_oxygens_on_Hf": 0.3}, "Na": {"effective_coordination_number": 4.98, "oxygen_bond_angstrom": 2.431, "share_of_its_oxygens_on_Si": 0.64, "share_of_its_oxygens_on_Hf": 0.45}}, "Si_O_Si_bridges": 40, "oxygens_on_one_Si": 16, "O_O_bonds": 0}, "structure_from_the_learned_potentials": {"cell_angstrom": [10.5, 10.5, 29.0], "elements": "Si Si O O Si O Si O Si Si O O O O O O Si O O Si O O Si O O O O O Si O O O O Si O O Si Si O O Si O Si Si O O Si Si O O O O O O Si O O O O O O O Si O O Si O Si Si O O Si O O O Hf Hf O Hf Hf O Hf Hf O O O O O O Hf O O O O O O O O O Hf Hf O O O Hf Hf O O O Hf O O O O Hf O Hf O O Hf Hf O Hf Hf Hf Hf O O O O O Hf O Hf O O O O O Hf O O O Hf O Na Na O O Dy O Dy Dy O O O O O Dy Dy Dy O", "tags": "101011110001111000100001101100000001100111100011101010011100011000010001112212221112122122111221222121121112122221211122121121211122221121211122111111111111111111", "positions_angstrom": [[10.434, 5.01, 10.942], [3.743, 7.962, 6.171], [6.97, 8.664, 12.152], [6.683, 7.696, 8.066], [5.791, 7.452, 11.987], [1.21, 7.824, 9.574], [7.886, 9.408, 11.012], [2.727, 5.651, 9.247], [7.82, 4.75, 7.224], [2.595, 2.684, 7.5], [5.491, 1.182, 6.337], [10.075, 1.941, 12.829], [3.158, 2.663, 12.431], [6.599, 0.938, 14.092], [6.86, 9.765, 9.796], [7.615, 5.301, 8.742], [2.109, 6.927, 8.48], [10.08, 1.79, 8.336], [6.22, 6.671, 10.54], [6.416, 6.373, 8.95], [4.412, 10.348, 8.299], [3.906, 3.559, 7.819], [4.159, 0.345, 6.763], [8.692, 0.139, 11.68], [4.283, 8.02, 11.932], [9.396, 4.462, 7.06], [3.823, 5.204, 12.816], [4.884, 0.564, 10.874], [6.806, 7.455, 6.454], [1.114, 6.364, 7.348], [6.284, 1.548, 8.834], [2.072, 2.208, 8.936], [2.573, 7.153, 5.319], [4.028, 4.717, 8.94], [5.128, 5.672, 8.287], [0.378, 3.716, 10.07], [10.016, 7.642, 9.495], [6.64, 1.864, 7.268], [7.368, 5.939, 6.198], [1.02, 5.758, 11.867], [9.385, 3.387, 13.152], [6.265, 6.596, 13.308], [10.285, 0.538, 11.98], [9.496, 8.738, 6.526], [3.752, 9.564, 5.871], [1.523, 3.654, 6.827], [7.529, 1.966, 14.923], [0.586, 2.214, 9.532], [4.46, 4.1, 10.373], [0.493, 5.216, 5.131], [1.27, 6.162, 16.182], [6.892, 3.44, 6.991], [9.172, 4.329, 11.802], [9.544, 8.254, 8.087], [1.056, 6.641, 5.756], [9.853, 6.077, 9.84], [9.118, 8.418, 10.571], [0.452, 1.051, 10.598], [3.296, 7.754, 7.735], [2.926, 1.389, 6.61], [8.011, 1.134, 6.871], [0.72, 9.811, 12.449], [4.138, 3.866, 11.992], [10.473, 7.84, 5.574], [5.292, 7.533, 5.838], [9.605, 1.288, 6.842], [10.063, 10.273, 6.461], [5.548, 0.233, 9.476], [0.107, 3.94, 6.123], [7.954, 8.522, 5.984], [10.096, 2.412, 5.734], [0.978, 7.625, 15.462], [3.557, 5.675, 18.897], [6.129, 7.461, 18.279], [1.881, 4.048, 22.052], [8.601, 0.546, 23.434], [7.12, 2.326, 18.23], [4.6, 7.552, 21.859], [3.354, 0.549, 23.444], [6.015, 2.298, 22.333], [5.967, 4.101, 18.241], [1.6, 9.283, 18.213], [1.928, 2.131, 18.788], [9.852, 4.051, 21.848], [8.291, 0.605, 18.074], [9.851, 0.55, 21.852], [4.65, 2.302, 23.81], [5.556, 9.328, 20.107], [4.6, 0.552, 21.856], [0.768, 5.799, 22.334], [0.065, 7.975, 18.037], [3.444, 3.255, 18.009], [7.184, 5.91, 15.939], [9.849, 7.55, 21.849], [1.88, 7.551, 22.054], [8.45, 9.16, 19.664], [9.898, 2.301, 23.808], [7.458, 9.3, 23.858], [7.458, 5.794, 23.863], [4.634, 7.366, 19.682], [6.015, 9.299, 22.336], [0.423, 5.806, 20.245], [5.845, 2.296, 20.079], [2.208, 2.299, 23.869], [9.813, 7.542, 19.746], [9.598, 0.571, 19.676], [8.577, 3.965, 17.767], [2.209, 9.299, 23.868], [8.552, 5.972, 19.313], [3.353, 7.549, 23.446], [7.13, 0.548, 22.042], [4.6, 4.056, 21.858], [1.88, 0.549, 22.056], [2.981, 0.392, 18.534], [0.768, 2.298, 22.337], [5.79, 0.625, 18.138], [2.653, 4.898, 17.104], [3.943, 5.188, 15.648], [9.9, 9.295, 23.808], [8.604, 7.545, 23.435], [9.784, 4.141, 19.611], [7.457, 2.296, 23.857], [4.548, 0.664, 19.746], [7.118, 5.658, 17.936], [0.767, 9.298, 22.337], [6.989, 9.458, 18.255], [7.13, 4.049, 22.043], [1.779, 3.558, 15.81], [6.672, 2.697, 16.099], [3.279, 2.313, 20.274], [7.127, 7.547, 22.05], [3.353, 4.048, 23.445], [9.899, 5.796, 23.805], [8.603, 4.046, 23.433], [0.754, 3.835, 18.205], [0.475, 0.679, 18.14], [4.65, 5.8, 23.82], [0.506, 2.271, 20.246], [2.207, 5.799, 23.865], [4.501, 4.011, 19.694], [0.543, 9.385, 20.182], [5.732, 5.693, 20.278], [4.652, 9.301, 23.814], [6.013, 5.796, 22.341], [1.821, 7.317, 14.056], [7.065, 3.749, 10.802], [9.638, 10.085, 16.283], [7.906, 3.249, 13.839], [7.478, 8.982, 16.419], [5.741, 4.795, 14.538], [8.546, 2.416, 19.781], [7.81, 7.696, 14.824], [10.169, 3.376, 16.215], [3.062, 8.292, 19.025], [9.914, 7.853, 15.064], [10.309, 4.231, 14.155], [1.628, 8.917, 16.215], [9.013, 1.619, 15.489], [1.973, 4.994, 14.061], [2.024, 7.986, 12.095], [4.863, 1.231, 12.838], [5.589, 3.329, 12.588]]}, "structure_after_r2SCAN": {"cell_angstrom": [10.5, 10.5, 29.0], "elements": "Si Si O O Si O Si O Si Si O O O O O O Si O O Si O O Si O O O O O Si O O O O Si O O Si Si O O Si O Si Si O O Si Si O O O O O O Si O O O O O O O Si O O Si O Si Si O O Si O O O Hf Hf O Hf Hf O Hf Hf O O O O O O Hf O O O O O O O O O Hf Hf O O O Hf Hf O O O Hf O O O O Hf O Hf O O Hf Hf O Hf Hf Hf Hf O O O O O Hf O Hf O O O O O Hf O O O Hf O Na Na O O Dy O Dy Dy O O O O O Dy Dy Dy O", "tags": "101011110001111000100001101100000001100111100011101010011100011000010001112212221112122122111221222121121112122221211122121121211122221121211122111111111111111111", "positions_angstrom": [[10.237, 4.917, 10.781], [3.743, 7.962, 6.171], [6.981, 8.505, 12.225], [6.683, 7.696, 8.066], [5.703, 7.41, 11.942], [1.178, 7.78, 9.578], [7.84, 9.33, 11.084], [2.73, 5.659, 9.249], [7.82, 4.75, 7.224], [2.595, 2.684, 7.5], [5.491, 1.182, 6.337], [10.141, 1.869, 12.714], [2.622, 3.015, 12.356], [5.956, 0.869, 13.878], [6.726, 9.788, 9.972], [7.615, 5.301, 8.742], [2.109, 6.927, 8.48], [10.08, 1.79, 8.336], [6.178, 6.66, 10.52], [6.416, 6.373, 8.95], [4.412, 10.348, 8.299], [3.906, 3.559, 7.819], [4.159, 0.345, 6.763], [8.732, 0.001, 11.737], [4.273, 8.119, 11.813], [9.396, 4.462, 7.06], [3.281, 5.555, 12.385], [4.715, 0.79, 10.828], [6.806, 7.455, 6.454], [1.114, 6.364, 7.348], [6.284, 1.548, 8.834], [2.072, 2.208, 8.936], [2.573, 7.153, 5.319], [4.028, 4.717, 8.94], [5.128, 5.672, 8.287], [0.403, 3.672, 10.007], [9.976, 7.597, 9.478], [6.64, 1.864, 7.268], [7.368, 5.939, 6.198], [0.663, 5.693, 11.816], [9.147, 3.165, 12.839], [5.977, 6.446, 13.221], [10.344, 0.411, 11.936], [9.496, 8.738, 6.526], [3.752, 9.564, 5.871], [1.523, 3.654, 6.827], [7.078, 1.875, 14.463], [0.594, 2.16, 9.529], [4.394, 4.073, 10.375], [0.493, 5.216, 5.131], [0.741, 6.079, 15.966], [6.892, 3.44, 6.991], [8.969, 4.121, 11.49], [9.544, 8.254, 8.087], [1.056, 6.641, 5.756], [9.813, 6.015, 9.654], [9.002, 8.307, 10.534], [0.442, 0.934, 10.518], [3.296, 7.754, 7.735], [2.926, 1.389, 6.61], [8.011, 1.134, 6.871], [0.827, 9.73, 12.382], [3.746, 4.104, 11.922], [10.473, 7.84, 5.574], [5.292, 7.533, 5.838], [9.605, 1.288, 6.842], [10.063, 10.273, 6.461], [5.479, 0.294, 9.525], [0.107, 3.94, 6.123], [7.954, 8.522, 5.984], [10.096, 2.412, 5.734], [0.614, 7.541, 15.196], [3.094, 5.622, 18.578], [5.631, 7.464, 17.956], [1.431, 4.004, 21.695], [8.15, 0.503, 23.077], [6.718, 2.299, 17.994], [4.149, 7.509, 21.501], [2.904, 0.505, 23.086], [5.564, 2.254, 21.976], [5.489, 4.016, 17.84], [1.153, 9.258, 17.874], [1.478, 2.068, 18.441], [9.401, 4.007, 21.49], [7.848, 0.588, 17.756], [9.4, 0.506, 21.494], [4.2, 2.258, 23.453], [5.087, 9.298, 19.753], [4.149, 0.509, 21.498], [0.317, 5.755, 21.976], [-0.437, 8.005, 17.668], [2.993, 3.193, 17.679], [6.819, 5.927, 15.865], [9.398, 7.506, 21.491], [1.43, 7.507, 21.696], [7.992, 9.108, 19.318], [9.448, 2.258, 23.451], [7.008, 9.256, 23.5], [7.007, 5.751, 23.505], [4.15, 7.339, 19.351], [5.564, 9.255, 21.978], [0.01, 5.772, 19.88], [5.4, 2.264, 19.74], [1.757, 2.255, 23.512], [9.384, 7.514, 19.397], [9.153, 0.509, 19.34], [8.129, 3.89, 17.552], [1.758, 9.256, 23.511], [8.122, 5.928, 19.088], [2.902, 7.505, 23.088], [6.679, 0.505, 21.685], [4.15, 4.012, 21.501], [1.429, 0.505, 21.698], [2.539, 0.338, 18.184], [0.317, 2.255, 21.98], [5.349, 0.622, 17.781], [2.098, 4.826, 16.845], [3.376, 5.077, 15.35], [9.449, 9.251, 23.451], [8.153, 7.502, 23.077], [9.361, 4.101, 19.313], [7.006, 2.253, 23.5], [4.104, 0.621, 19.386], [6.615, 5.646, 17.832], [0.316, 9.254, 21.979], [6.538, 9.435, 17.907], [6.68, 4.005, 21.686], [1.273, 3.408, 15.56], [6.369, 2.9, 15.53], [2.826, 2.256, 19.93], [6.676, 7.503, 21.693], [2.902, 4.005, 23.087], [9.448, 5.752, 23.448], [8.152, 4.002, 23.076], [0.32, 3.8, 17.909], [0.013, 0.649, 17.771], [4.199, 5.756, 23.462], [0.052, 2.212, 19.892], [1.756, 5.756, 23.507], [4.036, 3.945, 19.332], [0.093, 9.348, 19.832], [5.333, 5.641, 19.857], [4.201, 9.258, 23.457], [5.562, 5.753, 21.984], [1.564, 7.153, 13.916], [6.694, 3.5, 11.06], [9.212, 10.009, 15.935], [7.594, 2.755, 13.098], [7.079, 8.967, 16.111], [5.367, 4.746, 14.648], [8.078, 2.343, 19.528], [7.501, 7.593, 14.598], [9.658, 3.213, 15.959], [2.566, 8.237, 18.734], [9.593, 7.843, 14.735], [9.734, 4.144, 13.975], [1.299, 8.83, 15.929], [8.506, 1.488, 15.129], [1.526, 4.824, 13.805], [2.096, 7.667, 11.99], [4.214, 1.342, 12.769], [5.023, 3.476, 12.769]]}, "notes_on_the_results": {"known_limit": "Where our DFT code holds a lanthanide's 4f shell in the core, it uses pslibrary's PAW files with an added f projector. That projector was set by agreement with VASP, so a repeat in VASP isn't wholly independent. "}, "run_times": ["melt and quench of 2 cells with the learned potential PET-MAD, 64 runs (162 atoms): 2,286 to 7,151 s each on 4 vCPUs (AMD EPYC, Intel Xeon).", "r²SCAN relaxation in our DFT code, 127 runs (162 atoms): 120 to 1,140 s each on 16 vCPUs (AMD EPYC, Intel Xeon).", "HSE06 single point in our DFT code, 4 runs (162 atoms): 818 to 1,476 s each on 16 vCPUs (Intel Xeon)."]}